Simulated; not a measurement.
{"formula": "Mn2PtAu4", "space_group": "C2/m", "property": "electric field gradients and quadrupole couplings", "method": {"name": "r²SCAN", "program": "dft", "known_error": "These runs use the DFT code's usual PAW data, as the ground state did."}, "notes": ["The gradients are for atoms at rest. Vzz is the tensor's principal value of largest size. A coupling is the size of eQVzz/h, for the isotope's tabulated quadrupole moment Q (Stone, IAEA, INDC(NDS)-0833, 2021). A site's number counts its element's sites in the structure's order.", "Spin–orbit coupling is left out, which can move the gradients at and beside Pt and Au. In our tests it moved some heavy elements' by next to nothing, and Bi's in Bi₂Se₃ by over half.", "We haven't compared a gradient at Pt with measurement, so the known error doesn't cover it.", "The gradients are those of the magnetic state, whose order, uneven filling of the orbitals or slight distortion can give a site a gradient or an asymmetry that the structure's symmetry forbids. Where it makes a site's atoms differ, the largest is given. An NQR line leaves out the hyperfine field of that order, which would split it.", "The remaining notes are on the crystal's structure and ground state.", "r²SCAN can give a metal moments that are too large, or that the real one lacks, and can choose the wrong order."], "caution": "Some of these results are doubtful; see the notes after them.", "values": {"sites": {"Mn": {"Vzz_1e21_V_per_m2": -1.08, "asymmetry": 0.78, "isotope": "55Mn", "quadrupole_coupling_size_MHz": 8.6, "highest_NQR_line_MHz": 2.36}, "Pt": {"Vzz_1e21_V_per_m2": -11.5, "asymmetry": 0.07}, "Au1": {"Vzz_1e21_V_per_m2": 8.04, "asymmetry": 0.18, "Vzz_axis": "along b", "isotope": "197Au", "quadrupole_coupling_size_MHz": 106, "highest_NQR_line_MHz": 53.4}, "Au2": {"Vzz_1e21_V_per_m2": -2.75, "asymmetry": 0.69, "Vzz_axis": "along its bonds to Mn and Pt", "isotope": "197Au", "quadrupole_coupling_size_MHz": 36.3, "highest_NQR_line_MHz": 19.6}}}, "structure": {"cell": {"a": 9.264, "b": 3.891, "c": 6.436, "beta": 96.8}, "sites": [["Mn", "4i", 0.4275, 0, 0.2707], ["Pt", "2a", 0, 0, 0], ["Au", "4i", 0.136, 0, 0.4298], ["Au", "4i", 0.2847, 0, 0.8551]], "relaxed_in": "r²SCAN", "starting_structure": "a calculated one from the Alexandria database"}, "ground_state": {"method": "r²SCAN", "program": "dft", "energy_above_hull_meV_per_atom": 60, "magnetic_order": "ferromagnetic"}, "notes_on_the_results": {"notes": ["By Löwdin's projections in the DFT code, Au1's d orbitals hold 9.73 electrons, and dxy + dx²−y² − (dxz + dyz)/2 − dz² is 0.00, with z along the axis of Vzz; Au2's d orbitals hold 9.72 electrons, and dxy + dx²−y² − (dxz + dyz)/2 − dz² is 0.00, with z along the axis of Vzz. These counts move charge from anions to cations, so they compare only between sites with like neighbours, and to about 0.03 electron. A positive imbalance makes Vzz more positive, but uneven p orbitals, which aren't counted, often outweigh it.", "The gradient at Pt is what is left of large parts that cancel.", "The gradient at Au1 and Au2 is less sure than the known error says. Those of linear gold(I) were 11 to 38% too small, and those of square-planar gold(III) up to 1.9 mm/s off, most of all where the measured one is near zero.", "At Mn and Pt, a coarser mesh of k-points may change the gradient by up to a quarter, or by 0.04 × 10²¹ V/m² where it is small."]}, "run_times": {"this_property": ["r²SCAN single point with electric field gradients (7 atoms, 3,750 k-points, spin-polarised): 2.2 min on 16 vCPUs (Intel Xeon).", "r²SCAN single point with electric field gradients on a coarser k-mesh as a check (7 atoms, 1,620 k-points, spin-polarised): 38 s on 16 vCPUs (Intel Xeon).", "r²SCAN single point (7 atoms, 784 k-points, spin-polarised): 64 s on 16 vCPUs (AMD EPYC).", "Together these used 63 vCPU-minutes."]}}